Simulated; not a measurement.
{"formula": "FrTi2Br7", "space_group": "P2_1/m", "property": "band gap", "method": {"name": "HSE06, without phonons or spin–orbit coupling, but for the values that name the coupling", "program": "dft", "known_error": "In our tests on 44 magnetic insulators of 3d metals, HSE06 missed the measured gap, mostly an edge of absorption, by 0.7 eV on average, and was usually too wide."}, "notes": ["Excitations within a partly filled d shell can absorb light far below this gap.", "That is with the moments along c, and is only an estimate, since a magnet's band edges may be other states in the two methods.", "Coordinates of k are in the reciprocal axes of the conventional cell.", "The remaining notes are on the crystal's structure and ground state.", "Nearly all the compounds of Fr from which the hull is built are copies of like elements' compounds, so a missing competing phase is likelier than usual.", "r²SCAN+U+rVV10 can choose the wrong magnetic order, or give one to a crystal that really has none.", "A U can give moments to a compound with one d electron that really has none, as it does the metal SrVO₃, and VO₂, whose ions really pair."], "structure": {"cell": {"a": 6.657, "b": 12.357, "c": 7.635, "beta": 91.17}, "sites": [["Fr", "2e", 0.0675, 0.25, 0.3653], ["Ti", "4f", 0.4058, 0.1114, 0.8578], ["Br", "2e", 0.1023, 0.25, 0.8671], ["Br", "2e", 0.5574, 0.25, 0.0958], ["Br", "2e", 0.5651, 0.25, 0.6361], ["Br", "4f", 0.2512, 0.0025, 0.6267], ["Br", "4f", 0.2618, 0.5017, 0.1143]], "relaxed_in": "r²SCAN+U+rVV10 (U = 1.4 eV on Ti)", "starting_structure": "a guess, made by putting other elements into another crystal's structure, with its cell estimated from like compounds, by learned potentials and a fit to DFT's volumes"}, "values": {"band_gap_eV": 2.71, "gap_type": "indirect", "valence_top_at": "zone-boundary point k = (0.5, 0, −0.5)", "conduction_bottom_at": "Γ", "least_direct_gap_eV": 2.74, "least_direct_gap_at": "zone-boundary point k = (0.5, 0, 0)", "band_gap_with_spin_orbit_eV": 2.7, "sizes_of_the_largest_moments_within_atomic_spheres_μB": {"Ti": 0.83}}, "ground_state": {"method": "r²SCAN+U+rVV10", "program": "dft", "energy_above_hull_meV_per_atom": 0, "band_gap_eV": 1.88, "band_gap_with_spin_orbit_eV": 1.87, "magnetic_order": "antiferromagnetic"}, "notes_on_the_results": {"notes": ["The gap with spin–orbit coupling is HSE06's, less the 0.01 eV that the coupling takes from the gap in r²SCAN+U+rVV10 on this structure."]}, "run_times": {"this_property": ["HSE06 single point with band energies (20 atoms, 6 k-points, bands at 10 k-points, spin-polarised): 86 s on 32 vCPUs (Intel Xeon)."]}}